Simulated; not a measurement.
{"material": "amorphous SiO₂/largely crystalline HfO₂ with an oxide layer of 50% Be and 50% Nb", "family": "dipole layers between amorphous silica and largely crystalline hafnia", "design": {"dopant": "Nb", "codopant": "Be", "share": 50}, "added_cations_1e14_per_cm2": {"Be": 3.63, "Nb": 3.63}, "method": "Learned potentials made this structure. NEP89 quenched the two films, and PET-MAD relaxed them, and then, with every mass set to 25 u, melted the middle of the stack at 5000 K, held it at 3200 K for 4.5 ps, cooled it to 1400 K in 9 ps and then to 100 K, and relaxed it. r²SCAN at 500 eV (PAW, Γ point, dipole correction) then relaxed it for up to 12 steps, towards 0.12 eV/Å. Atoms tagged 0 stayed where the potentials put them, and those tagged 2 moved as one body. The undoped stacks' and crystalline oxides' values were calculated beforehand in the DFT code, with the same PAW files. A threshold shift is the vacuum step of a blank, which is the same stack with a layer of HfO₂, less this stack's.", "check_against_measurements": "This method missed its check: for six elements, differences between mean shifts were 0.32 V off, where 0.25 was allowed and predicting no change gives 0.44. That supports a large change's direction, and not its size. The other quantities are unchecked. No measured shift was compared for Be. No measured shift was compared for Nb.", "limits": "There is no silicon channel, gate metal or fixed charge, and the layer was put at the interface by hand. The potentials have no explicit long-range electrostatics. PET-MAD's energies favour large dipoles more than r²SCAN's do, so it probably exaggerates differences between layers. The slab's free faces can set its gap. The melt's height is fixed by an assumed volume for each oxide, which the added thickness mostly repeats.", "note": "This is one small glass. Its step scatters from glass to glass by 0.6 to 1.2 V, depending on the layer, so only the mean of many is a prediction. A state's shares are as the DFT code divides it among the atoms, and another division would give other shares.", "zero_of_the_shifts": "The blank only adds HfO₂ to HfO₂, which should shift nothing, yet its vacuum step lies 0.26 ± 0.05 V from that of the stack with no layer, for an unknown cause. So the zero of these shifts is unsure by about that much, and those from the blank were mostly more negative than the measured ones. This layer's mean shift is negative from the blank and positive from the stack with no layer, so the calculation doesn't show which way it moves a threshold.", "threshold_shift_of_all_cells_V": {"mean": -0.103, "standard_error": 0.074, "cells": 126, "mean_from_the_stack_with_no_layer": 0.166}, "r2SCAN": {"vacuum_step_hafnia_less_silica_eV": -0.417, "slab_gap_eV": 3.201, "highest_filled_state_shares": {"O": 0.95, "Si": 0.0, "Hf": 0.05, "Nb": 0.0, "Be": 0.0}, "lowest_empty_state_shares": {"O": 0.36, "Si": 0.04, "Hf": 0.0, "Nb": 0.6, "Be": 0.0}, "threshold_shift_V": -1.272, "largest_force_left_eV_per_angstrom": 0.117, "dopants": {"Be": {"effective_coordination_number": 3.12, "oxygen_bond_angstrom": 1.563, "share_of_its_oxygens_on_Si": 0.45, "share_of_its_oxygens_on_Hf": 0.45}, "Nb": {"effective_coordination_number": 4.67, "oxygen_bond_angstrom": 1.919, "share_of_its_oxygens_on_Si": 0.25, "share_of_its_oxygens_on_Hf": 0.65}}, "Si_O_Si_bridges": 42, "oxygens_on_one_Si": 11, "O_O_bonds": 0}, "structure_from_the_learned_potentials": {"cell_angstrom": [10.5, 10.5, 29.0], "elements": "O O O O O O O O O Si O O Si Si O Si Si Si O O O O O O O Si O O O O O Si O O O O O O O O O O Si Si Si O Si O O O Si O O O Si Si O O Si Si Si O Si O Si Si O O Si O Si Si O Hf O O O O O O O Hf Hf O O O Hf Hf O Hf O O O Hf Hf O Hf O O O Hf O O O O O O Hf O O O O Hf O O Hf O Hf Hf O O O O Hf O Hf O O O O O Hf O Hf Hf O Hf Hf O Hf O Hf O O O O O Nb O O Be Be O O Be Nb Nb O O O Be O O O O Nb", "tags": "1001000100101011101011011101100011011110001100100000001011101111101100002221211212211121211222111111121212112122211111221221121112222212212221221111111111111111111111", "positions_angstrom": [[2.677, 2.693, 10.339], [7.977, 2.748, 7.035], [0.426, 9.484, 7.617], [2.606, 9.853, 12.479], [2.584, 2.646, 5.907], [4.185, 0.449, 6.369], [9.515, 9.741, 5.431], [1.452, 5.588, 9.919], [2.039, 4.202, 7.934], [7.746, 1.691, 8.23], [0.08, 10.151, 12.819], [6.371, 1.012, 7.774], [2.552, 1.222, 9.652], [0.568, 9.525, 5.991], [6.047, 6.598, 13.592], [5.283, 5.044, 9.813], [1.711, 5.762, 11.501], [9.56, 9.828, 8.405], [6.232, 9.941, 10.705], [1.297, 8.131, 5.493], [8.751, 6.324, 10.116], [4.015, 0.557, 9.849], [8.597, 4.931, 5.793], [9.706, 7.795, 12.167], [7.605, 2.25, 9.781], [3.641, 3.389, 11.442], [0.085, 3.268, 6.405], [7.305, 7.764, 11.539], [5.519, 6.21, 10.89], [8.351, 9.051, 7.65], [9.152, 0.88, 8.235], [5.559, 10.349, 7.027], [4.03, 2.501, 12.712], [9.262, 2.799, 12.126], [2.138, 6.81, 7.669], [1.375, 0.477, 10.507], [9.378, 9.044, 9.876], [5.604, 9.183, 13.195], [3.05, 4.854, 11.805], [9.245, 4.48, 8.377], [2.243, 1.184, 8.06], [7.773, 6.522, 7.745], [8.907, 7.776, 10.791], [3.042, 8.337, 12.006], [9.147, 3.828, 6.869], [1.614, 5.299, 5.611], [5.212, 2.164, 13.793], [8.038, 7.598, 5.408], [1.598, 0.23, 5.658], [6.657, 4.666, 9.004], [1.607, 3.85, 6.415], [4.051, 5.562, 8.927], [10.165, 6.702, 6.773], [6.602, 9.758, 5.887], [6.749, 9.308, 12.112], [1.216, 6.734, 6.334], [1.289, 1.848, 12.792], [1.792, 7.376, 11.586], [4.842, 9.669, 9.84], [2.69, 1.112, 6.49], [6.532, 6.253, 12.151], [7.401, 4.874, 11.998], [9.517, 9.038, 13.24], [3.965, 8.562, 10.634], [1.348, 0.355, 12.169], [8.066, 5.465, 8.925], [5.058, 3.658, 10.643], [8.118, 9.816, 12.764], [8.619, 6.443, 6.372], [5.19, 9.317, 8.258], [2.451, 5.576, 8.682], [8.099, 9.102, 6.038], [5.623, 3.964, 21.775], [4.153, 7.465, 23.162], [2.858, 2.218, 23.537], [4.315, 5.597, 19.413], [5.3, 9.214, 23.588], [7.109, 5.749, 19.904], [4.452, 8.596, 15.243], [8.153, 3.966, 21.585], [6.814, 3.718, 17.806], [6.74, 5.714, 22.066], [1.489, 2.218, 22.062], [9.518, 9.168, 19.544], [9.565, 5.861, 19.571], [7.619, 5.188, 15.7], [1.49, 9.216, 22.06], [0.524, 5.816, 18.162], [0.051, 2.214, 23.589], [3.206, 0.388, 19.532], [4.207, 3.417, 17.463], [2.859, 9.219, 23.535], [2.857, 5.721, 23.536], [4.153, 0.465, 23.165], [8.279, 4.158, 19.259], [4.33, 2.207, 19.795], [3.213, 3.986, 19.504], [6.996, 9.228, 19.974], [1.767, 2.114, 19.832], [1.691, 4.045, 18.139], [3.033, 7.543, 16.253], [2.903, 7.466, 21.578], [1.527, 5.848, 16.252], [5.298, 5.714, 23.588], [1.918, 0.395, 17.972], [8.108, 5.718, 23.541], [7.063, 2.213, 19.903], [5.695, 2.074, 18.343], [0.373, 3.967, 21.776], [4.431, 9.166, 19.903], [0.374, 7.467, 21.775], [0.052, 9.216, 23.588], [9.404, 7.466, 23.168], [7.024, 7.924, 17.858], [9.55, 2.409, 19.239], [5.871, 4.689, 16.214], [2.068, 3.879, 14.307], [0.65, 9.193, 18.202], [4.152, 3.964, 23.166], [8.153, 0.466, 21.583], [9.95, 7.578, 17.45], [8.11, 2.218, 23.542], [8.155, 7.465, 21.583], [2.582, 4.153, 16.208], [1.786, 5.721, 19.967], [6.741, 2.217, 22.068], [3.649, 7.462, 13.168], [4.93, 0.835, 14.595], [4.359, 7.961, 17.785], [2.903, 0.467, 21.579], [5.625, 0.467, 21.775], [9.406, 0.465, 23.166], [0.374, 0.466, 21.772], [1.488, 5.718, 22.062], [3.367, 7.312, 19.578], [5.3, 2.215, 23.592], [6.741, 9.216, 22.065], [8.508, 0.537, 19.402], [5.627, 7.465, 21.774], [9.403, 3.966, 23.169], [8.109, 9.219, 23.54], [8.287, 7.469, 19.392], [2.901, 3.967, 21.581], [0.05, 5.717, 23.59], [7.039, 0.403, 18.021], [9.552, 8.476, 14.708], [9.5, 4.507, 17.472], [7.612, 3.004, 11.564], [1.797, 9.274, 19.934], [4.079, 5.713, 16.025], [8.956, 4.534, 15.984], [10.377, 8.121, 15.916], [9.773, 3.834, 14.78], [9.97, 0.436, 17.843], [4.902, 9.854, 14.472], [5.776, 9.227, 18.413], [0.709, 1.96, 18.082], [1.316, 8.725, 16.15], [5.399, 3.376, 14.841], [6.568, 2.082, 12.806], [4.967, 7.734, 13.887], [0.518, 5.06, 12.343], [1.195, 2.462, 16.407], [4.605, 0.326, 17.974], [1.961, 7.435, 18.162], [0.477, 3.503, 13.467]]}, "structure_after_r2SCAN": {"cell_angstrom": [10.5, 10.5, 29.0], "elements": "O O O O O O O O O Si O O Si Si O Si Si Si O O O O O O O Si O O O O O Si O O O O O O O O O O Si Si Si O Si O O O Si O O O Si Si O O Si Si Si O Si O Si Si O O Si O Si Si O Hf O O O O O O O Hf Hf O O O Hf Hf O Hf O O O Hf Hf O Hf O O O Hf O O O O O O Hf O O O O Hf O O Hf O Hf Hf O O O O Hf O Hf O O O O O Hf O Hf Hf O Hf Hf O Hf O Hf O O O O O Nb O O Be Be O O Be Nb Nb O O O Be O O O O Nb", "tags": "1001000100101011101011011101100011011110001100100000001011101111101100002221211212211121211222111111121212112122211111221221121112222212212221221111111111111111111111", "positions_angstrom": [[2.717, 2.704, 10.328], [7.977, 2.748, 7.035], [0.426, 9.484, 7.617], [2.67, 9.887, 12.457], [2.584, 2.646, 5.907], [4.185, 0.449, 6.369], [9.515, 9.741, 5.431], [1.45, 5.619, 9.912], [2.039, 4.202, 7.934], [7.746, 1.691, 8.23], [0.133, 10.155, 12.748], [6.371, 1.012, 7.774], [2.581, 1.234, 9.644], [0.568, 9.525, 5.991], [6.152, 6.72, 13.536], [5.289, 5.059, 9.815], [1.752, 5.785, 11.487], [9.56, 9.828, 8.405], [6.332, 9.999, 10.583], [1.297, 8.131, 5.493], [8.805, 6.331, 10.079], [4.045, 0.573, 9.839], [8.597, 4.931, 5.793], [9.745, 7.785, 12.15], [7.635, 2.276, 9.762], [3.687, 3.398, 11.426], [0.085, 3.268, 6.405], [7.354, 7.807, 11.443], [5.555, 6.234, 10.876], [8.351, 9.051, 7.65], [9.152, 0.88, 8.235], [5.559, 10.349, 7.027], [4.111, 2.515, 12.689], [9.387, 2.839, 12.057], [2.138, 6.81, 7.669], [1.41, 0.488, 10.489], [9.414, 9.054, 9.87], [5.641, 9.301, 13.016], [3.094, 4.874, 11.748], [9.245, 4.48, 8.377], [2.243, 1.184, 8.06], [7.773, 6.522, 7.745], [8.963, 7.774, 10.766], [3.111, 8.369, 12.015], [9.147, 3.828, 6.869], [1.614, 5.299, 5.611], [5.346, 2.288, 13.738], [8.038, 7.598, 5.408], [1.598, 0.23, 5.658], [6.657, 4.666, 9.004], [1.607, 3.85, 6.415], [4.051, 5.562, 8.927], [10.165, 6.702, 6.773], [6.602, 9.758, 5.887], [6.834, 9.37, 11.99], [1.216, 6.734, 6.334], [1.384, 1.853, 12.783], [1.878, 7.392, 11.59], [4.886, 9.699, 9.83], [2.69, 1.112, 6.49], [6.607, 6.308, 12.102], [7.479, 4.939, 11.949], [9.577, 9.056, 13.197], [4.057, 8.582, 10.658], [1.408, 0.371, 12.146], [8.066, 5.465, 8.925], [5.094, 3.67, 10.628], [8.185, 9.833, 12.7], [8.619, 6.443, 6.372], [5.19, 9.317, 8.258], [2.451, 5.576, 8.682], [8.099, 9.102, 6.038], [6.122, 4.2, 21.565], [4.653, 7.7, 22.953], [3.357, 2.453, 23.328], [4.741, 5.849, 19.132], [5.799, 9.45, 23.378], [7.537, 5.988, 19.677], [4.72, 8.768, 15.128], [8.652, 4.201, 21.375], [7.159, 3.952, 17.596], [7.239, 5.95, 21.856], [1.988, 2.453, 21.853], [9.965, 9.395, 19.385], [9.996, 6.055, 19.45], [7.874, 5.345, 15.463], [1.99, 9.452, 21.85], [0.892, 6.006, 18.019], [0.551, 2.45, 23.379], [3.636, 0.618, 19.318], [4.548, 3.642, 17.276], [3.358, 9.455, 23.325], [3.356, 5.956, 23.326], [4.653, 0.7, 22.955], [8.656, 4.378, 19.073], [4.774, 2.446, 19.601], [3.651, 4.235, 19.278], [7.468, 9.469, 19.748], [2.224, 2.33, 19.618], [2.049, 4.247, 17.952], [3.271, 7.73, 16.074], [3.403, 7.702, 21.368], [1.799, 6.035, 16.06], [5.798, 5.949, 23.378], [2.302, 0.6, 17.78], [8.607, 5.953, 23.332], [7.518, 2.456, 19.68], [6.108, 2.293, 18.152], [0.872, 4.202, 21.566], [4.913, 9.404, 19.724], [0.874, 7.702, 21.565], [0.551, 9.452, 23.378], [9.904, 7.701, 22.958], [7.35, 8.118, 17.666], [9.991, 2.636, 19.044], [6.132, 4.902, 16.044], [2.226, 4.03, 14.148], [1.036, 9.424, 18.038], [4.652, 4.199, 22.956], [8.653, 0.702, 21.374], [10.223, 7.767, 17.37], [8.609, 2.454, 23.333], [8.654, 7.7, 21.374], [2.885, 4.359, 16.005], [2.251, 5.929, 19.759], [7.24, 2.452, 21.858], [3.703, 7.542, 13.232], [5.164, 0.969, 14.58], [4.634, 8.268, 17.589], [3.402, 0.702, 21.369], [6.125, 0.702, 21.566], [9.905, 0.7, 22.957], [0.874, 0.702, 21.562], [1.988, 5.953, 21.852], [3.771, 7.555, 19.354], [5.799, 2.451, 23.383], [7.241, 9.451, 21.855], [8.918, 0.744, 19.201], [6.127, 7.701, 21.565], [9.903, 4.201, 22.96], [8.608, 9.454, 23.331], [8.723, 7.69, 19.159], [3.4, 4.202, 21.371], [0.55, 5.952, 23.38], [7.434, 0.617, 17.828], [9.64, 8.55, 14.681], [9.795, 4.762, 17.302], [7.736, 3.07, 11.522], [2.281, 9.477, 19.716], [4.349, 5.937, 15.868], [9.184, 4.693, 15.857], [10.568, 8.278, 15.841], [9.924, 3.817, 14.747], [10.35, 0.648, 17.661], [5.113, 10.006, 14.353], [6.17, 9.46, 18.216], [1.108, 2.177, 17.92], [1.517, 8.893, 15.977], [5.527, 3.576, 14.69], [6.688, 2.16, 12.749], [5.09, 7.873, 13.811], [0.549, 5.094, 12.312], [1.552, 2.643, 16.222], [4.996, 0.568, 17.761], [2.282, 7.63, 17.981], [0.613, 3.532, 13.433]]}, "run_times": ["melt and quench of 2 cells with the learned potential PET-MAD, 64 runs (166 atoms): 3,505 to 8,430 s each on 4 vCPUs (AMD EPYC).", "r²SCAN relaxation, 128 runs (166 atoms): 115 to 928 s each on 16 vCPUs (AMD EPYC, Intel Xeon).", "HSE06 single point, 4 runs (166 atoms): 408 to 660 s each on 16 vCPUs (AMD EPYC, Intel Xeon)."]}